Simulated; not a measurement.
{"material": "amorphous TeO₂", "defect": "interstitial K", "method": "These results are calculated by density functional theory, in the hybrid HSE06 unless a key names another functional. The film is modelled by 6 periodic cells, with no surface, which were chosen from 8 for a low energy and a wide gap. First the learned potential PET-MAD-S 1.6 quenched them from the melt at about 50 K/ps, with springs to keep hot anions from pairing. r²SCAN then aged each by keeping whichever of over 100 local disturbances lowered it, and r²SCAN+rVV10 relaxed it to zero stress. Plain r²SCAN then relaxed its atoms once more. Each site is a random hollow of a cell. The film only relaxes about the defect, and isn't melted or annealed with it, so an impurity that was there during growth may be bonded otherwise. The search can move the defect by a bond or more, and to another place at each charge. Our plane-wave PAW DFT code relaxed each charge at fixed volume and spin, first in r²SCAN (500 eV) from distorted starts and from the neighbouring charges' structures, and then in HSE06 (450 eV) from the best of those, at Γ. Spin–orbit coupling and zero-point motion are left out. Charged cells have Kumagai and Oba's correction, and vertical levels that of Gake et al., both in our own code, with the film's dielectric constants from perturbation theory in r²SCAN, at Γ in one to three of its cells.", "known_error": "In our tests, mostly on vacancies, H and main-group guests in oxides and nitrides, a site's thermodynamic level in HSE06 moved by 0.05 eV in VASP at the same structures (root mean square), by 0.2 in a cell four times as large, and by 0.2 with 60% more starts, which moved a mean of six sites by 0.1. Most hardly moved, and a few by 1 eV or more. Those starts moved HSE06's vertical levels by 0.4 eV, and formation energies in both HSE06 and r²SCAN by 0.2, apart from two sites in Si₃N₄. Where we compared them, HSE06's gaps of such cells lay from about 1.5 eV under measured ones (SiO₂ and AlN) to about 1 over (Nb₂O₅), so whether a level near an edge is in a real film's gap isn't settled.", "check_against_measurements": "In HSE06, eleven vertical levels in amorphous oxides were 0.9 eV from measured absorption, photoemission and detrapping energies (root mean square), which misses our bar of 0.6, though an absorption also has the attraction that these leave out. The error in a change was 1.2 eV, against 2.1 for predicting none. HSE06's thermodynamic levels in two silicate glasses failed against redox potentials in melts: under 80% of pairs were in order, and changes were worse than predicting none. A melt compensates each charge and these cells don't, and the errors follow the defect's charge, by about 1 eV for each unit.", "definitions": "A level is the Fermi level at which two relaxed charges are equal in energy, whatever barrier lies between them. A vertical level keeps the atoms of its first charge, and has no attraction between electron and hole. Each method's edges are its own highest filled and lowest empty levels of the same cell with nothing added. They can be tail states, and they and the film's own traps can lie on the miscoordinated atoms that a fast quench leaves. U is the level at which a charge gains an electron less that at which it loses one. It is given only at sites where every carrier is on or beside the defect, and the spin on the K changes in both steps with no bond between anions made or broken, so its mean needn't be the difference of the mean levels. A carrier counts as spread if under about half of it lies in a sphere of 15 atoms' volume. So small a cell can't hold a shallow, hydrogen-like state. A state with no unpaired electron is spin-restricted. Each method has its own state of each charge, which is the lowest that it found, except that one with a spread carrier has to be 0.7 eV lower to count, and one with a carrier trapped elsewhere 0.5 eV. Charges that weren't tried can be lower, as the film itself can trap further carriers. A bond is any contact within 0.45 Å of the covalent radii's sum that no third atom bridges at over 80°. Formation energies have the Fermi level at the method's own valence edge, and exchange atoms with bcc K. They leave out what the glass itself gained, where undoing the defect shows a gain. If the K held all the change, its formal valence would be the charge. An atom's spin or share is that in its Voronoi cell.", "charges_tried": ["+1", "0"], "site": "4 of 6", "place_angstrom": [8.34, 11.15, 5.13], "the_host_cells_atoms_by_number_of_bonds_in_r2scan": {"O": {"1": 3, "2": 59, "3": 6}, "Te": {"3": 8, "4": 15, "5": 11}}, "structure_before_relaxing_made_from_the_r2scan_host": {"lattice_angstrom": [[12.537, -0.058, 0.458], [-0.056, 11.544, 0.26], [0.458, 0.265, 11.559]], "positions_angstrom": {"O1": [10.78, 6.25, 7.0], "O2": [3.38, 7.62, 10.24], "O3": [12.35, 3.47, 6.59], "O4": [8.45, 5.75, 5.36], "O5": [10.99, 3.39, 11.59], "O6": [0.16, 9.71, 6.45], "O7": [2.92, 10.2, 11.82], "O8": [7.01, 1.0, 10.24], "O9": [11.35, 1.76, 4.79], "O10": [3.28, 4.28, 3.96], "O11": [6.28, 2.68, 6.14], "O12": [9.64, 2.76, 2.69], "O13": [7.9, 2.53, 0.79], "O14": [8.27, 0.73, 6.98], "O15": [9.73, 3.59, 6.33], "O16": [2.31, -0.44, 7.22], "O17": [4.28, 2.74, 9.45], "O18": [11.48, 2.67, 8.94], "O19": [4.43, 6.4, 12.42], "O20": [1.34, 10.95, 2.54], "O21": [1.52, 6.46, 3.62], "O22": [1.85, 5.16, 6.07], "O23": [5.46, 1.57, 0.75], "O24": [4.84, 11.61, 3.21], "O25": [7.72, 4.66, 2.72], "O26": [6.37, 2.29, 3.36], "O27": [4.58, 11.33, 9.63], "O28": [5.67, 8.5, 7.51], "O29": [2.14, 4.3, 10.76], "O30": [10.29, 7.3, 3.62], "O31": [10.35, 7.36, 0.86], "O32": [10.05, 8.6, 7.93], "O33": [11.82, 0.86, 2.49], "O34": [3.6, 8.21, 2.86], "O35": [6.98, 10.05, 10.44], "O36": [2.9, 8.18, 7.57], "O37": [4.67, 8.63, 0.32], "O38": [9.63, 0.25, 1.19], "O39": [6.56, 9.25, 3.88], "O40": [3.01, 2.3, 0.75], "O41": [5.58, 5.67, 7.06], "O42": [5.93, 11.35, 5.8], "O43": [8.91, 8.07, 10.22], "O44": [6.93, 10.94, 1.59], "O45": [7.34, 8.33, 0.96], "O46": [5.19, 3.94, 1.49], "O47": [10.16, 10.73, 6.66], "O48": [1.02, 9.2, 9.26], "O49": [8.82, 2.9, 9.76], "O50": [11.47, 10.47, 4.43], "O51": [7.74, 7.01, 8.02], "O52": [1.34, 2.24, 2.89], "O53": [12.22, 9.39, 1.2], "O54": [3.96, 9.32, 5.34], "O55": [3.1, 5.12, 8.42], "O56": [9.08, 9.53, 2.62], "O57": [1.91, 1.06, 9.57], "O58": [4.04, 6.66, 5.15], "O59": [2.25, 2.69, 7.28], "O60": [9.95, 11.22, 9.35], "O61": [6.67, 5.86, 0.29], "O62": [8.89, 8.91, 5.25], "O63": [5.78, 4.79, 4.5], "O64": [1.53, 4.6, 1.81], "O65": [11.48, 7.15, 9.66], "O66": [12.71, 0.88, 6.87], "O67": [0.73, 7.44, 10.99], "O68": [10.93, 4.95, 2.21], "Te69": [3.86, 4.52, 10.01], "Te70": [11.04, 2.03, 6.73], "Te71": [0.45, 0.61, 3.63], "Te72": [7.11, 2.78, 10.92], "Te73": [6.55, 11.16, 3.78], "Te74": [8.9, 10.4, 8.1], "Te75": [4.1, 9.6, 7.18], "Te76": [10.44, 2.04, 10.33], "Te77": [5.58, 5.74, 1.83], "Te78": [5.58, 11.17, 11.2], "Te79": [6.41, 1.03, 6.96], "Te80": [9.97, 0.86, 2.95], "Te81": [11.49, 6.75, 2.25], "Te82": [1.1, 4.16, 7.5], "Te83": [0.91, 10.87, 0.69], "Te84": [8.3, 8.12, 3.68], "Te85": [2.99, 7.88, 0.73], "Te86": [4.61, 2.18, 2.3], "Te87": [9.21, 4.03, 1.27], "Te88": [3.28, 1.3, 8.41], "Te89": [4.22, 4.83, 5.76], "Te90": [11.85, 8.58, 10.97], "Te91": [7.32, 3.64, 4.33], "Te92": [8.41, 10.08, 0.89], "Te93": [2.71, 7.94, 4.46], "Te94": [1.26, 2.94, 0.89], "Te95": [0.41, 11.0, 7.84], "Te96": [10.24, 5.22, 5.53], "Te97": [9.75, 6.88, 8.78], "Te98": [1.85, 7.46, 9.15], "Te99": [1.41, 4.57, 3.79], "Te100": [6.65, 7.13, 6.54], "Te101": [11.05, 9.24, 5.81], "Te102": [7.05, 8.03, 10.84], "K103": [8.34, 11.15, 5.13]}}, "gap_in_hse06_ev": 3.91, "gap_in_r2scan_ev": 3.1, "levels": [{"charges": "+1/0", "above_valence_edge_in_hse06_ev": 3.09, "below_conduction_edge_in_hse06_ev": 0.82, "above_valence_edge_in_r2scan_ev": 2.51, "notes_on_hse06": ["Here the spin changes on the atoms beside the K, and hardly on the K itself."]}], "vertical_levels": [{"from_charge": "0", "to_charge": "+1", "above_valence_edge_in_hse06_ev": 0.63, "below_conduction_edge_in_hse06_ev": 3.27}], "states_in_hse06": [{"charge": "+1", "unpaired_electrons": 0, "lowest_of_the_charges_tried_at_fermi_levels": "below 3.09 eV", "formation_energy_in_r2scan_ev": -4.13, "correction_included_in_hse06_ev": 0.2, "bonds_of_the_added_K": "O at 2.54, O at 2.65, O at 2.79, O at 2.84, O at 2.92, O at 2.98, Te at 3.40 Å", "unpaired_electrons_tried_in_either_method": [0], "starts": {"HSE06": 2, "r²SCAN": 9}, "largest_force_ev_per_angstrom": 0.038, "relaxed_positions_of_atoms_that_moved_over_0.15_angstrom": {"O2": [3.26, 7.34, 10.15], "O4": [8.61, 5.95, 5.25], "O5": [10.91, 3.53, 11.35], "O8": [7.13, 0.92, 10.3], "O10": [3.27, 4.27, 4.13], "O11": [6.2, 2.46, 6.04], "O12": [9.77, 2.78, 2.54], "O14": [8.01, 0.56, 7.14], "O16": [2.2, -0.25, 7.16], "O17": [4.11, 2.82, 9.35], "O18": [11.28, 2.7, 8.78], "O19": [4.6, 6.45, 12.32], "O21": [1.78, 6.57, 3.6], "O22": [1.69, 5.27, 6.11], "O23": [5.51, 1.42, 0.8], "O25": [7.54, 4.61, 2.75], "O26": [6.47, 2.15, 3.34], "O27": [4.83, 11.27, 9.46], "O28": [5.74, 8.61, 7.58], "O29": [2.25, 4.32, 10.89], "O31": [10.33, 7.53, 0.96], "O34": [3.58, 8.54, 3.14], "O35": [7.16, 9.92, 10.39], "O36": [2.88, 8.02, 7.48], "O37": [4.62, 8.57, -0.16], "O39": [6.34, 9.09, 3.89], "O40": [3.01, 2.11, 0.89], "O42": [5.4, 11.34, 6.75], "O43": [9.04, 7.93, 10.3], "O44": [6.99, 10.82, 1.73], "O47": [9.97, 10.72, 6.62], "O48": [1.09, 8.99, 9.35], "O49": [8.67, 2.9, 9.67], "O53": [12.3, 9.48, 1.09], "O54": [3.98, 9.43, 5.55], "O55": [2.97, 5.19, 8.46], "O56": [9.08, 9.41, 2.74], "O57": [1.69, 1.19, 9.42], "O59": [2.18, 2.77, 7.12], "O61": [6.8, 5.69, 0.3], "O64": [1.73, 4.6, 1.87], "O66": [12.52, 0.92, 6.95], "O67": [0.55, 7.32, 11.3], "O68": [11.08, 4.97, 1.88], "Te70": [10.89, 2.07, 6.65], "Te73": [5.25, 9.8, 2.61], "Te75": [4.22, 9.76, 7.38], "Te76": [10.29, 2.07, 10.2], "Te77": [5.73, 5.57, 1.83], "Te78": [5.71, 11.02, 11.04], "Te79": [6.27, 1.25, 7.43], "Te81": [11.66, 6.75, 2.04], "Te82": [0.93, 4.17, 7.41], "Te84": [8.54, 7.8, 3.72], "Te85": [3.05, 7.74, 0.42], "Te86": [4.67, 1.99, 2.36], "Te87": [9.33, 4.03, 1.16], "Te88": [3.05, 1.44, 8.26], "Te92": [8.47, 9.94, 1.03], "Te93": [2.75, 8.02, 4.73], "Te98": [1.85, 7.3, 8.84], "Te99": [1.48, 4.73, 3.82], "Te102": [7.19, 7.88, 10.81], "K103": [7.23, 11.27, 4.84]}}, {"charge": "0", "unpaired_electrons": 1, "carriers": "on or beside the defect", "lowest_of_the_charges_tried_at_fermi_levels": "above 3.09 eV", "formation_energy_in_r2scan_ev": -1.62, "bonds_of_the_added_K": "O at 2.59, O at 2.71, O at 2.75, O at 2.80, O at 2.99, O at 3.00, O at 3.11, Te at 3.34 Å", "atoms_with_most_spin": [{"atom": "Te73", "spin": 0.59, "from_the_added_atom_angstrom": 3.2, "bonds": "O at 2.01, O at 2.10, O at 2.14, O at 2.35 Å"}, {"atom": "O24", "spin": 0.11, "from_the_added_atom_angstrom": 3.8, "bonds": "Te at 1.94, Te at 2.01 Å"}], "unpaired_electrons_tried_in_either_method": [1], "starts": {"HSE06": 1, "r²SCAN": 19}, "largest_force_ev_per_angstrom": 0.023, "relaxed_positions_of_atoms_that_moved_over_0.15_angstrom": {"O4": [8.59, 5.95, 5.32], "O8": [7.15, 1.0, 10.31], "O11": [6.21, 2.48, 6.02], "O14": [8.14, 0.63, 7.15], "O16": [2.27, -0.26, 7.22], "O19": [4.49, 6.43, 12.28], "O21": [1.68, 6.49, 3.66], "O24": [4.37, 11.66, 2.84], "O25": [7.7, 4.52, 2.73], "O26": [6.47, 2.03, 3.31], "O29": [2.26, 4.3, 10.9], "O30": [10.77, 7.35, 3.67], "O31": [10.52, 7.29, 0.9], "O34": [3.58, 8.37, 3.11], "O37": [4.64, 8.64, 0.14], "O39": [6.77, 8.6, 3.78], "O40": [2.98, 2.1, 0.87], "O41": [5.71, 5.59, 7.03], "O42": [5.59, 11.3, 6.73], "O44": [7.0, 10.91, 2.04], "O46": [5.24, 3.9, 1.29], "O47": [9.99, 10.66, 6.61], "O54": [4.09, 9.33, 5.52], "O56": [9.21, 9.41, 2.56], "O62": [9.02, 8.8, 5.11], "O63": [5.77, 4.62, 4.47], "O64": [1.66, 4.56, 1.9], "Te73": [5.34, 9.9, 2.86], "Te75": [4.23, 9.6, 7.37], "Te79": [6.36, 1.22, 7.39], "Te81": [11.71, 6.64, 2.23], "Te84": [8.54, 7.86, 3.55], "Te85": [2.99, 7.86, 0.47], "Te86": [4.59, 2.02, 2.27], "Te88": [3.16, 1.37, 8.33], "Te91": [7.26, 3.41, 4.3], "Te92": [8.39, 10.14, 1.02], "Te93": [2.78, 7.9, 4.7], "Te98": [1.8, 7.49, 8.98], "K103": [7.48, 11.02, 4.98]}}]}